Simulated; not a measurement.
{"formula": "Cs2NpI2Br4", "space_group": "I4/mmm", "property": "Mössbauer parameters", "of": {"nucleus": "237Np"}, "method": {"name": "r²SCAN", "program": "dft", "known_error": "In our tests its isomer shifts missed 6 measured ones by 6 mm/s on average, of a range of 92."}, "notes": ["The parameters are for atoms at rest. They are calculated with harder PAW data than usual. Velocities are for the γ ray of 59.54 keV. They are calculated without the U, on the structure and in the magnetic order that r²SCAN+U gave. The coupling is eQVzz, for the ground level's tabulated quadrupole moment Q of +3886 mb (Stone, IAEA, INDC(NDS)-0833, 2021).", "The isomer shift is against NpAl₂, from the density at the nucleus by a straight line that is fitted to the measured shifts of 6 sites. So few sites, of which only one is in a metal, make the known error itself unsure. The one of Np(VI) was missed by 16 mm/s when it was left out of the fit. We haven't compared this nucleus's calculated couplings with measured ones.", "Spin–orbit coupling is left out, which can move the gradients at and beside Np and I. In our tests it moved some heavy elements' by next to nothing, and Bi's in Bi₂Se₃ by over half.", "The gradients are those of the magnetic state, whose order, uneven filling of the orbitals or slight distortion can give a site a gradient or an asymmetry that the structure's symmetry forbids.", "The remaining notes are on the crystal's structure and ground state.", "The ground state's moments on neptunium are the spins alone, without the orbital moments that spin–orbit coupling brings. The real moments on neptunium, and their order, may be quite different, or they may vanish.", "With spin–orbit coupling a gap in r²SCAN+U is usually too narrow, so it needn't be nearer the real one than the gap without.", "r²SCAN+U can choose the wrong magnetic order, or give one to a crystal that really has none."], "caution": "The crystal's structure or ground state is in some doubt; see the notes after the results.", "values": {"sites": {"Np": {"isomer_shift_mm_per_s": -1, "quadrupole_coupling_mm_per_s": null}}}, "structure": {"cell": {"a": 8.127, "c": 11.562}, "sites": [["Cs", "4d", 0, 0.5, 0.25], ["Np", "2a", 0, 0, 0], ["I", "4e", 0, 0, 0.2605], ["Br", "8h", 0.2404, 0.2404, 0]], "relaxed_in": "r²SCAN+U (U = 1 eV on Np)", "starting_structure": "a calculated one from the Alexandria database"}, "ground_state": {"method": "r²SCAN+U", "program": "dft", "energy_above_hull_meV_per_atom": 4, "magnetic_order": "antiferromagnetic"}, "notes_on_the_results": {"notes": ["At Np the calculation gives a quadrupole coupling eQVzz of +26.56 mm/s, from Vzz = +13.6 along c (towards a neighbouring I) and η = 0, with Vzz in 10²¹ V/m².", "No quadrupole coupling is given as a value, since the f shell may be partly filled, and this calculation can't be relied on for which of its orbitals are filled.", "No hyperfine field is given, since at Np it usually comes mostly from the 5f electrons' orbital moment, which needs spin–orbit coupling.", "The remaining notes are on the crystal's structure and ground state.", "The spins lie 8.1 Å or more apart and hardly couple, so they would be paramagnetic at all but the lowest temperatures.", "The electrons with a U may settle in several states, and this is the lowest that a search found in this cell."]}, "run_times": {"this_property": ["r²SCAN single point (18 atoms, 18 k-points, spin-polarised): 1.7 min on 4 vCPUs (Intel Xeon).", "r²SCAN single point (18 atoms, 64 k-points, spin-polarised): 89 s on 16 vCPUs (Intel Xeon).", "r²SCAN single point with electric field gradients (18 atoms, 64 k-points, spin-polarised, 800 eV cutoff): 3.0 min on 16 vCPUs (Intel Xeon).", "Together these used 79 vCPU-minutes."]}}